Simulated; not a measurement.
{"series": "a molecule that passivates one dangling bond and frees an H atom (at H126, a dangling bond on Si, backed by three Si) in a stack of Al₂O₃ on Si(001), by the molecule", "what_changes": "the molecule", "about": "These values are gathered from the members' own records, and the series may have further members that aren't given here. A pair of members is compared in the methods that have both. The methods disagree on it if two put it in opposite orders, each by more than any stated margin, and it's otherwise too close to tell if one is within that margin. Signs are counted likewise. A percentage is null where the mean size is within the margin. Agreement between methods doesn't show that they're right.", "quantities": [{"quantity": "the barrier from the start, in eV", "methods_and_checks": ["Plane-wave PAW DFT, with waves that fade out about a cutoff of 510 eV and end at 561, the one k-point (¼, ¼, ¼) and 0.01 eV of Gaussian smearing. A learned potential proposed each route, and r²SCAN and HSE06 each relaxed its ends and its elastic band, unless a member's note says otherwise. The other hybrids are single points on HSE06's path, and the other functionals on r²SCAN's. Each member has its own lowest route, so the partner atoms can differ, as well as what the series changes. A route has a start and an end. Each is this route's own local minimum, with the reactants or the products side by side, and their lowest form can lie well under it. A site alone was relaxed once from the clean stack's structure, with no search for lower forms. Against 10 measured activation energies of H₂'s reaction with dangling bonds and of the H's loss, with zero-point terms, HSE06 was 0.35 eV off on average (16% of their size). That missed our marks, but beat predicting no change between like cases. The others' mean misses were: HISS 0.36 eV (17%), r²SCAN 0.39 eV (18%). At the Si and Ge of a channel, its barriers counted from H₂ in the gas were on average 0.33 eV too low (21%), and its energies to free an H atom 0.48 eV too high (18%). Some of the measured barriers count from H₂ dissolved in the oxide, which could move that first error by 0.1 eV (6%) either way. Those are all in Si, SiGe, SiC or SiO₂, and no other material's, passivant's or step's energy was checked. On Al₂O₃ on Si(001): The disorder of so small a cell leaves a built-in field of about 0.7 V/nm in the film, in HSE06, which shifts its levels with depth."], "members": [{"member": "HF", "note": "The two functionals' paths differ, so only the values on r²SCAN's, whose climbed top is the lower, are given here. In HSE06 and r²SCAN the H that is given off ends bonded to Si8, and not as a free atom. In HSE06 and r²SCAN the program warned that an end may lie above its minimum, which would make the barrier from it too low. In HSE06 the path passes a well of at least 0.31 eV, so it is more than one step, and only one of its tops was climbed. In HSE06 the path dips at least 0.11 eV under its start on that side of the top, so the barrier from that dip is higher. In HSE06 the path dips at least 0.24 eV under its end on that side of the top, so the barrier from that dip is higher. In r²SCAN the path passes a well of at least 0.26 eV, so it is more than one step, and only one of its tops was climbed. In r²SCAN the path dips at least 0.26 eV under its end on that side of the top, so the barrier from that dip is higher. In r²SCAN another route's end, with the products placed otherwise, lies 0.13 eV under this one's, so the barrier from there is that much higher. HSE06's band came to another top than r²SCAN's, with an atom over 0.7 Å away. So their barriers differ by the route as well as by the functional, and the top's vibrations aren't those of HSE06's. An H lies between its bonds at only one of HSE06's and r²SCAN's tops. So r²SCAN's zero-point terms may not suit the hybrids' barriers, and neither the hybrids' rates nor an isotope ratio is given.", "r²SCAN": 0.28, "r²SCAN+rVV10": 0.27, "RPBE": 0.23}, {"member": "H₂", "note": "In HSE06 and r²SCAN the H that is given off ends bonded to Si5, and not as a free atom.", "HSE06": 1.02, "HISS": 1.01, "LC-ωPBE": 0.96, "r²SCAN": 0.98, "r²SCAN+rVV10": 0.97, "RPBE": 1.07}, {"member": "H₂O", "note": "In HSE06 and r²SCAN the H that is given off ends bonded to Si1, and not as a free atom. In HSE06 the program warned that an end may lie above its minimum, which would make the barrier from it too low. In HSE06 the path dips at least 0.12 eV under its start on that side of the top, so the barrier from that dip is higher. In HSE06 the path dips at least 0.07 eV under its end on that side of the top, so the barrier from that dip is higher. In r²SCAN the start reacted as it relaxed, so it was relaxed again with Si8–O256 held apart, at about a learned potential's distance. It is no minimum, and energies that count from it depend on that distance. In r²SCAN the path dips at least 0.16 eV under its start on that side of the top, so the barrier from that dip is higher.", "HSE06": 0.91, "HISS": 1.01, "LC-ωPBE": 1.02, "r²SCAN": 0.82, "r²SCAN+rVV10": 0.82, "RPBE": 0.82}], "agreement": {"margin": 0.05, "all methods": {"on_each_member's_sign": {"agree": 3, "disagree": 0}, "on_each_pair's_order": {"agree": 2, "disagree": 1}}, "r²SCAN+rVV10 against r²SCAN": {"on_each_member's_sign": {"agree": 3, "disagree": 0}, "on_each_pair's_order": {"agree": 3, "disagree": 0}, "mean_difference": -0.00667, "mean_absolute_difference_as_percent_of_the_mean_size": 1.0, "mean_absolute_difference_in_changes_between_members_as_percent_of_their_mean_size": 1.4}, "RPBE against r²SCAN": {"on_each_member's_sign": {"agree": 3, "disagree": 0}, "on_each_pair's_order": {"agree": 3, "disagree": 0}, "mean_difference": 0.0133, "mean_absolute_difference_as_percent_of_the_mean_size": 6.7, "mean_absolute_difference_in_changes_between_members_as_percent_of_their_mean_size": 20.0}, "HSE06 against r²SCAN": {"on_each_member's_sign": {"agree": 2, "disagree": 0}, "on_each_pair's_order": {"agree": 1, "disagree": 0}, "mean_difference": 0.065, "mean_absolute_difference_as_percent_of_the_mean_size": 7.2, "mean_absolute_difference_in_changes_between_members_as_percent_of_their_mean_size": 31.3}, "HISS against r²SCAN": {"on_each_member's_sign": {"agree": 2, "disagree": 0}, "on_each_pair's_order": {"agree": 0, "disagree": 0, "too_close_to_tell": 1}, "mean_difference": 0.11, "mean_absolute_difference_as_percent_of_the_mean_size": 12.2, "mean_absolute_difference_in_changes_between_members_as_percent_of_their_mean_size": 100.0}, "LC-ωPBE against r²SCAN": {"on_each_member's_sign": {"agree": 2, "disagree": 0}, "on_each_pair's_order": {"agree": 0, "disagree": 1}, "mean_difference": 0.09, "mean_absolute_difference_as_percent_of_the_mean_size": 12.2, "mean_absolute_difference_in_changes_between_members_as_percent_of_their_mean_size": 137.5}}}, {"quantity": "the reverse barrier, in eV", "methods_and_checks": ["Plane-wave PAW DFT, with waves that fade out about a cutoff of 510 eV and end at 561, the one k-point (¼, ¼, ¼) and 0.01 eV of Gaussian smearing. A learned potential proposed each route, and r²SCAN and HSE06 each relaxed its ends and its elastic band, unless a member's note says otherwise. The other hybrids are single points on HSE06's path, and the other functionals on r²SCAN's. Each member has its own lowest route, so the partner atoms can differ, as well as what the series changes. A route has a start and an end. Each is this route's own local minimum, with the reactants or the products side by side, and their lowest form can lie well under it. A site alone was relaxed once from the clean stack's structure, with no search for lower forms. Against 10 measured activation energies of H₂'s reaction with dangling bonds and of the H's loss, with zero-point terms, HSE06 was 0.35 eV off on average (16% of their size). That missed our marks, but beat predicting no change between like cases. The others' mean misses were: HISS 0.36 eV (17%), r²SCAN 0.39 eV (18%). At the Si and Ge of a channel, its barriers counted from H₂ in the gas were on average 0.33 eV too low (21%), and its energies to free an H atom 0.48 eV too high (18%). Some of the measured barriers count from H₂ dissolved in the oxide, which could move that first error by 0.1 eV (6%) either way. Those are all in Si, SiGe, SiC or SiO₂, and no other material's, passivant's or step's energy was checked. On Al₂O₃ on Si(001): The disorder of so small a cell leaves a built-in field of about 0.7 V/nm in the film, in HSE06, which shifts its levels with depth."], "members": [{"member": "HF", "note": "The two functionals' paths differ, so only the values on r²SCAN's, whose climbed top is the lower, are given here. In HSE06 and r²SCAN the H that is given off ends bonded to Si8, and not as a free atom. In HSE06 and r²SCAN the program warned that an end may lie above its minimum, which would make the barrier from it too low. In HSE06 the path passes a well of at least 0.31 eV, so it is more than one step, and only one of its tops was climbed. In HSE06 the path dips at least 0.11 eV under its start on that side of the top, so the barrier from that dip is higher. In HSE06 the path dips at least 0.24 eV under its end on that side of the top, so the barrier from that dip is higher. In r²SCAN the path passes a well of at least 0.26 eV, so it is more than one step, and only one of its tops was climbed. In r²SCAN the path dips at least 0.26 eV under its end on that side of the top, so the barrier from that dip is higher. In r²SCAN another route's end, with the products placed otherwise, lies 0.13 eV under this one's, so the barrier from there is that much higher. HSE06's band came to another top than r²SCAN's, with an atom over 0.7 Å away. So their barriers differ by the route as well as by the functional, and the top's vibrations aren't those of HSE06's. An H lies between its bonds at only one of HSE06's and r²SCAN's tops. So r²SCAN's zero-point terms may not suit the hybrids' barriers, and neither the hybrids' rates nor an isotope ratio is given.", "r²SCAN": 0.48, "r²SCAN+rVV10": 0.45, "RPBE": 0.53}, {"member": "H₂", "note": "In HSE06 and r²SCAN the H that is given off ends bonded to Si5, and not as a free atom.", "HSE06": 1.0, "HISS": 1.04, "LC-ωPBE": 1.03, "r²SCAN": 0.94, "r²SCAN+rVV10": 0.91, "RPBE": 0.93}, {"member": "NH₃", "note": "In HSE06 and r²SCAN the step between the relaxed ends differs from its name, as Si8–N256 is bonded at both ends. In HSE06 and r²SCAN the end lies under 0.03 eV below the top, and so is hardly a minimum. In r²SCAN another route's end, with the products placed otherwise, lies 0.87 eV under this one's, so the barrier from there is that much higher.", "HSE06": 0.0, "HISS": 0.03, "LC-ωPBE": 0.04, "r²SCAN": 0.01, "r²SCAN+rVV10": 0.01, "RPBE": 0.0}], "agreement": {"margin": 0.05, "all methods": {"on_each_member's_sign": {"agree": 2, "disagree": 0, "too_close_to_tell": 1}, "on_each_pair's_order": {"agree": 3, "disagree": 0}}, "r²SCAN+rVV10 against r²SCAN": {"on_each_member's_sign": {"agree": 2, "disagree": 0, "too_close_to_tell": 1}, "on_each_pair's_order": {"agree": 3, "disagree": 0}, "mean_difference": -0.02, "mean_absolute_difference_as_percent_of_the_mean_size": 4.2, "mean_absolute_difference_in_changes_between_members_as_percent_of_their_mean_size": 3.2}, "RPBE against r²SCAN": {"on_each_member's_sign": {"agree": 2, "disagree": 0, "too_close_to_tell": 1}, "on_each_pair's_order": {"agree": 3, "disagree": 0}, "mean_difference": 0.01, "mean_absolute_difference_as_percent_of_the_mean_size": 4.9, "mean_absolute_difference_in_changes_between_members_as_percent_of_their_mean_size": 6.5}, "HSE06 against r²SCAN": {"on_each_member's_sign": {"agree": 1, "disagree": 0, "too_close_to_tell": 1}, "on_each_pair's_order": {"agree": 1, "disagree": 0}, "mean_difference": 0.025, "mean_absolute_difference_as_percent_of_the_mean_size": 7.4, "mean_absolute_difference_in_changes_between_members_as_percent_of_their_mean_size": 7.5}, "HISS against r²SCAN": {"on_each_member's_sign": {"agree": 1, "disagree": 0, "too_close_to_tell": 1}, "on_each_pair's_order": {"agree": 1, "disagree": 0}, "mean_difference": 0.06, "mean_absolute_difference_as_percent_of_the_mean_size": 12.6, "mean_absolute_difference_in_changes_between_members_as_percent_of_their_mean_size": 8.6}, "LC-ωPBE against r²SCAN": {"on_each_member's_sign": {"agree": 1, "disagree": 0, "too_close_to_tell": 1}, "on_each_pair's_order": {"agree": 1, "disagree": 0}, "mean_difference": 0.06, "mean_absolute_difference_as_percent_of_the_mean_size": 12.6, "mean_absolute_difference_in_changes_between_members_as_percent_of_their_mean_size": 6.5}}}, {"quantity": "the reaction energy, in eV", "methods_and_checks": ["Plane-wave PAW DFT, with waves that fade out about a cutoff of 510 eV and end at 561, the one k-point (¼, ¼, ¼) and 0.01 eV of Gaussian smearing. A learned potential proposed each route, and r²SCAN and HSE06 each relaxed its ends and its elastic band, unless a member's note says otherwise. The other hybrids are single points on HSE06's path, and the other functionals on r²SCAN's. Each member has its own lowest route, so the partner atoms can differ, as well as what the series changes. A route has a start and an end. Each is this route's own local minimum, with the reactants or the products side by side, and their lowest form can lie well under it. A site alone was relaxed once from the clean stack's structure, with no search for lower forms. Against 10 measured activation energies of H₂'s reaction with dangling bonds and of the H's loss, with zero-point terms, HSE06 was 0.35 eV off on average (16% of their size). That missed our marks, but beat predicting no change between like cases. The others' mean misses were: HISS 0.36 eV (17%), r²SCAN 0.39 eV (18%). At the Si and Ge of a channel, its barriers counted from H₂ in the gas were on average 0.33 eV too low (21%), and its energies to free an H atom 0.48 eV too high (18%). Some of the measured barriers count from H₂ dissolved in the oxide, which could move that first error by 0.1 eV (6%) either way. Those are all in Si, SiGe, SiC or SiO₂, and no other material's, passivant's or step's energy was checked. On Al₂O₃ on Si(001): The disorder of so small a cell leaves a built-in field of about 0.7 V/nm in the film, in HSE06, which shifts its levels with depth."], "members": [{"member": "HF", "note": "In HSE06 and r²SCAN the H that is given off ends bonded to Si8, and not as a free atom. In HSE06 and r²SCAN the program warned that an end may lie above its minimum, which would make the barrier from it too low. In HSE06 the path passes a well of at least 0.31 eV, so it is more than one step, and only one of its tops was climbed. In HSE06 the path dips at least 0.11 eV under its start on that side of the top, so the barrier from that dip is higher. In HSE06 the path dips at least 0.24 eV under its end on that side of the top, so the barrier from that dip is higher. In r²SCAN the path passes a well of at least 0.26 eV, so it is more than one step, and only one of its tops was climbed. In r²SCAN the path dips at least 0.26 eV under its end on that side of the top, so the barrier from that dip is higher. In r²SCAN another route's end, with the products placed otherwise, lies 0.13 eV under this one's, so the barrier from there is that much higher. HSE06's band came to another top than r²SCAN's, with an atom over 0.7 Å away. So their barriers differ by the route as well as by the functional, and the top's vibrations aren't those of HSE06's. An H lies between its bonds at only one of HSE06's and r²SCAN's tops. So r²SCAN's zero-point terms may not suit the hybrids' barriers, and neither the hybrids' rates nor an isotope ratio is given.", "HSE06": -0.12, "HISS": -0.1, "LC-ωPBE": -0.11, "r²SCAN": -0.21, "r²SCAN+rVV10": -0.18, "RPBE": -0.3}, {"member": "H₂", "note": "In HSE06 and r²SCAN the H that is given off ends bonded to Si5, and not as a free atom.", "HSE06": 0.01, "HISS": -0.03, "LC-ωPBE": -0.06, "r²SCAN": 0.04, "r²SCAN+rVV10": 0.06, "RPBE": 0.14}], "agreement": {"margin": 0.05, "all methods": {"on_each_member's_sign": {"agree": 1, "disagree": 1}, "on_each_pair's_order": {"agree": 0, "disagree": 0, "too_close_to_tell": 1}}, "HISS against HSE06": {"on_each_member's_sign": {"agree": 1, "disagree": 0, "too_close_to_tell": 1}, "on_each_pair's_order": {"agree": 1, "disagree": 0}, "mean_difference": -0.01, "mean_absolute_difference_as_percent_of_the_mean_size": 46.2, "mean_absolute_difference_in_changes_between_members_as_percent_of_their_mean_size": 46.2}, "LC-ωPBE against HSE06": {"on_each_member's_sign": {"agree": 1, "disagree": 0, "too_close_to_tell": 1}, "on_each_pair's_order": {"agree": 0, "disagree": 0, "too_close_to_tell": 1}, "mean_difference": -0.03, "mean_absolute_difference_as_percent_of_the_mean_size": 61.5, "mean_absolute_difference_in_changes_between_members_as_percent_of_their_mean_size": 61.5}, "r²SCAN against HSE06": {"on_each_member's_sign": {"agree": 1, "disagree": 0, "too_close_to_tell": 1}, "on_each_pair's_order": {"agree": 1, "disagree": 0}, "mean_difference": -0.03, "mean_absolute_difference_as_percent_of_the_mean_size": 92.3, "mean_absolute_difference_in_changes_between_members_as_percent_of_their_mean_size": 92.3}, "r²SCAN+rVV10 against HSE06": {"on_each_member's_sign": {"agree": 1, "disagree": 0, "too_close_to_tell": 1}, "on_each_pair's_order": {"agree": 1, "disagree": 0}, "mean_difference": -0.005, "mean_absolute_difference_as_percent_of_the_mean_size": 84.6, "mean_absolute_difference_in_changes_between_members_as_percent_of_their_mean_size": 84.6}, "RPBE against HSE06": {"on_each_member's_sign": {"agree": 1, "disagree": 0, "too_close_to_tell": 1}, "on_each_pair's_order": {"agree": 1, "disagree": 0}, "mean_difference": -0.025, "mean_absolute_difference_as_percent_of_the_mean_size": 238.5, "mean_absolute_difference_in_changes_between_members_as_percent_of_their_mean_size": 238.5}}}, {"quantity": "the top's height over the separated reactants, with the site neutral, any molecule in the gas and any carrier at the band edge of Si, in eV", "methods_and_checks": ["Plane-wave PAW DFT, with waves that fade out about a cutoff of 510 eV and end at 561, the one k-point (¼, ¼, ¼) and 0.01 eV of Gaussian smearing. A learned potential proposed each route, and r²SCAN and HSE06 each relaxed its ends and its elastic band, unless a member's note says otherwise. The other hybrids are single points on HSE06's path, and the other functionals on r²SCAN's. Each member has its own lowest route, so the partner atoms can differ, as well as what the series changes. A route has a start and an end. Each is this route's own local minimum, with the reactants or the products side by side, and their lowest form can lie well under it. A site alone was relaxed once from the clean stack's structure, with no search for lower forms. Against 10 measured activation energies of H₂'s reaction with dangling bonds and of the H's loss, with zero-point terms, HSE06 was 0.35 eV off on average (16% of their size). That missed our marks, but beat predicting no change between like cases. The others' mean misses were: HISS 0.36 eV (17%), r²SCAN 0.39 eV (18%). At the Si and Ge of a channel, its barriers counted from H₂ in the gas were on average 0.33 eV too low (21%), and its energies to free an H atom 0.48 eV too high (18%). Some of the measured barriers count from H₂ dissolved in the oxide, which could move that first error by 0.1 eV (6%) either way. Those are all in Si, SiGe, SiC or SiO₂, and no other material's, passivant's or step's energy was checked. On Al₂O₃ on Si(001): The disorder of so small a cell leaves a built-in field of about 0.7 V/nm in the film, in HSE06, which shifts its levels with depth."], "members": [{"member": "HF", "note": "The two functionals' paths differ, so only the values on r²SCAN's, whose climbed top is the lower, are given here. In HSE06 and r²SCAN the H that is given off ends bonded to Si8, and not as a free atom. In HSE06 and r²SCAN the program warned that an end may lie above its minimum, which would make the barrier from it too low. In HSE06 the path passes a well of at least 0.31 eV, so it is more than one step, and only one of its tops was climbed. In HSE06 the path dips at least 0.11 eV under its start on that side of the top, so the barrier from that dip is higher. In HSE06 the path dips at least 0.24 eV under its end on that side of the top, so the barrier from that dip is higher. In r²SCAN the path passes a well of at least 0.26 eV, so it is more than one step, and only one of its tops was climbed. In r²SCAN the path dips at least 0.26 eV under its end on that side of the top, so the barrier from that dip is higher. In r²SCAN another route's end, with the products placed otherwise, lies 0.13 eV under this one's, so the barrier from there is that much higher. HSE06's band came to another top than r²SCAN's, with an atom over 0.7 Å away. So their barriers differ by the route as well as by the functional, and the top's vibrations aren't those of HSE06's. An H lies between its bonds at only one of HSE06's and r²SCAN's tops. So r²SCAN's zero-point terms may not suit the hybrids' barriers, and neither the hybrids' rates nor an isotope ratio is given.", "r²SCAN": -0.15, "r²SCAN+rVV10": -0.31, "RPBE": 0.33}, {"member": "H₂", "note": "In HSE06 and r²SCAN the H that is given off ends bonded to Si5, and not as a free atom.", "HSE06": 1.17, "HISS": 1.13, "LC-ωPBE": 1.1, "r²SCAN": 1.09, "r²SCAN+rVV10": 0.98, "RPBE": 1.47}, {"member": "H₂O", "note": "In HSE06 and r²SCAN the H that is given off ends bonded to Si1, and not as a free atom. In HSE06 the program warned that an end may lie above its minimum, which would make the barrier from it too low. In HSE06 the path dips at least 0.12 eV under its start on that side of the top, so the barrier from that dip is higher. In HSE06 the path dips at least 0.07 eV under its end on that side of the top, so the barrier from that dip is higher. In r²SCAN the start reacted as it relaxed, so it was relaxed again with Si8–O256 held apart, at about a learned potential's distance. It is no minimum, and energies that count from it depend on that distance. In r²SCAN the path dips at least 0.16 eV under its start on that side of the top, so the barrier from that dip is higher.", "HSE06": 0.92, "HISS": 1.04, "LC-ωPBE": 1.11, "r²SCAN": 0.64, "r²SCAN+rVV10": 0.43, "RPBE": 1.15}, {"member": "NH₃", "note": "In HSE06 and r²SCAN the step between the relaxed ends differs from its name, as Si8–N256 is bonded at both ends. In HSE06 and r²SCAN the end lies under 0.03 eV below the top, and so is hardly a minimum. In r²SCAN another route's end, with the products placed otherwise, lies 0.87 eV under this one's, so the barrier from there is that much higher.", "HSE06": 0.81, "HISS": 0.85, "LC-ωPBE": 0.8, "r²SCAN": 0.54, "r²SCAN+rVV10": 0.28, "RPBE": 1.26}], "agreement": {"margin": 0.05, "all methods": {"on_each_member's_sign": {"agree": 3, "disagree": 1}, "on_each_pair's_order": {"agree": 4, "disagree": 1, "too_close_to_tell": 1}}, "r²SCAN+rVV10 against r²SCAN": {"on_each_member's_sign": {"agree": 4, "disagree": 0}, "on_each_pair's_order": {"agree": 6, "disagree": 0}, "mean_difference": -0.185, "mean_absolute_difference_as_percent_of_the_mean_size": 30.6, "mean_absolute_difference_in_changes_between_members_as_percent_of_their_mean_size": 13.1}, "RPBE against r²SCAN": {"on_each_member's_sign": {"agree": 3, "disagree": 1}, "on_each_pair's_order": {"agree": 5, "disagree": 1}, "mean_difference": 0.522, "mean_absolute_difference_as_percent_of_the_mean_size": 86.4, "mean_absolute_difference_in_changes_between_members_as_percent_of_their_mean_size": 27.5}, "HSE06 against r²SCAN": {"on_each_member's_sign": {"agree": 3, "disagree": 0}, "on_each_pair's_order": {"agree": 3, "disagree": 0}, "mean_difference": 0.21, "mean_absolute_difference_as_percent_of_the_mean_size": 27.8, "mean_absolute_difference_in_changes_between_members_as_percent_of_their_mean_size": 36.4}, "HISS against r²SCAN": {"on_each_member's_sign": {"agree": 3, "disagree": 0}, "on_each_pair's_order": {"agree": 3, "disagree": 0}, "mean_difference": 0.25, "mean_absolute_difference_as_percent_of_the_mean_size": 33.0, "mean_absolute_difference_in_changes_between_members_as_percent_of_their_mean_size": 65.5}, "LC-ωPBE against r²SCAN": {"on_each_member's_sign": {"agree": 3, "disagree": 0}, "on_each_pair's_order": {"agree": 2, "disagree": 0, "too_close_to_tell": 1}, "mean_difference": 0.247, "mean_absolute_difference_as_percent_of_the_mean_size": 32.6, "mean_absolute_difference_in_changes_between_members_as_percent_of_their_mean_size": 83.6}}}, {"quantity": "the reaction energy between the separated reactants and products, in eV", "methods_and_checks": ["Plane-wave PAW DFT, with waves that fade out about a cutoff of 510 eV and end at 561, the one k-point (¼, ¼, ¼) and 0.01 eV of Gaussian smearing. A learned potential proposed each route, and r²SCAN and HSE06 each relaxed its ends and its elastic band, unless a member's note says otherwise. The other hybrids are single points on HSE06's path, and the other functionals on r²SCAN's. Each member has its own lowest route, so the partner atoms can differ, as well as what the series changes. A route has a start and an end. Each is this route's own local minimum, with the reactants or the products side by side, and their lowest form can lie well under it. A site alone was relaxed once from the clean stack's structure, with no search for lower forms. Against 10 measured activation energies of H₂'s reaction with dangling bonds and of the H's loss, with zero-point terms, HSE06 was 0.35 eV off on average (16% of their size). That missed our marks, but beat predicting no change between like cases. The others' mean misses were: HISS 0.36 eV (17%), r²SCAN 0.39 eV (18%). At the Si and Ge of a channel, its barriers counted from H₂ in the gas were on average 0.33 eV too low (21%), and its energies to free an H atom 0.48 eV too high (18%). Some of the measured barriers count from H₂ dissolved in the oxide, which could move that first error by 0.1 eV (6%) either way. Those are all in Si, SiGe, SiC or SiO₂, and no other material's, passivant's or step's energy was checked. On Al₂O₃ on Si(001): The disorder of so small a cell leaves a built-in field of about 0.7 V/nm in the film, in HSE06, which shifts its levels with depth."], "members": [{"member": "HF", "note": "In HSE06 and r²SCAN the H that is given off ends bonded to Si8, and not as a free atom. In HSE06 and r²SCAN the program warned that an end may lie above its minimum, which would make the barrier from it too low. In HSE06 the path passes a well of at least 0.31 eV, so it is more than one step, and only one of its tops was climbed. In HSE06 the path dips at least 0.11 eV under its start on that side of the top, so the barrier from that dip is higher. In HSE06 the path dips at least 0.24 eV under its end on that side of the top, so the barrier from that dip is higher. In r²SCAN the path passes a well of at least 0.26 eV, so it is more than one step, and only one of its tops was climbed. In r²SCAN the path dips at least 0.26 eV under its end on that side of the top, so the barrier from that dip is higher. In r²SCAN another route's end, with the products placed otherwise, lies 0.13 eV under this one's, so the barrier from there is that much higher. HSE06's band came to another top than r²SCAN's, with an atom over 0.7 Å away. So their barriers differ by the route as well as by the functional, and the top's vibrations aren't those of HSE06's. An H lies between its bonds at only one of HSE06's and r²SCAN's tops. So r²SCAN's zero-point terms may not suit the hybrids' barriers, and neither the hybrids' rates nor an isotope ratio is given.", "HSE06": 0.18, "HISS": 0.08, "LC-ωPBE": 0.03, "r²SCAN": 0.1, "r²SCAN+rVV10": 0.03, "RPBE": 0.35}, {"member": "H₂", "note": "In HSE06 and r²SCAN the H that is given off ends bonded to Si5, and not as a free atom.", "HSE06": 1.06, "HISS": 0.99, "LC-ωPBE": 0.93, "r²SCAN": 1.18, "r²SCAN+rVV10": 1.15, "RPBE": 1.25}], "agreement": {"margin": 0.05, "all methods": {"on_each_member's_sign": {"agree": 1, "disagree": 0, "too_close_to_tell": 1}, "on_each_pair's_order": {"agree": 1, "disagree": 0}}, "HISS against HSE06": {"on_each_member's_sign": {"agree": 2, "disagree": 0}, "on_each_pair's_order": {"agree": 1, "disagree": 0}, "mean_difference": -0.085, "mean_absolute_difference_as_percent_of_the_mean_size": 13.7, "mean_absolute_difference_in_changes_between_members_as_percent_of_their_mean_size": 3.4}, "LC-ωPBE against HSE06": {"on_each_member's_sign": {"agree": 1, "disagree": 0, "too_close_to_tell": 1}, "on_each_pair's_order": {"agree": 1, "disagree": 0}, "mean_difference": -0.14, "mean_absolute_difference_as_percent_of_the_mean_size": 22.6, "mean_absolute_difference_in_changes_between_members_as_percent_of_their_mean_size": 2.3}, "r²SCAN against HSE06": {"on_each_member's_sign": {"agree": 2, "disagree": 0}, "on_each_pair's_order": {"agree": 1, "disagree": 0}, "mean_difference": 0.02, "mean_absolute_difference_as_percent_of_the_mean_size": 16.1, "mean_absolute_difference_in_changes_between_members_as_percent_of_their_mean_size": 22.7}, "r²SCAN+rVV10 against HSE06": {"on_each_member's_sign": {"agree": 1, "disagree": 0, "too_close_to_tell": 1}, "on_each_pair's_order": {"agree": 1, "disagree": 0}, "mean_difference": -0.03, "mean_absolute_difference_as_percent_of_the_mean_size": 19.4, "mean_absolute_difference_in_changes_between_members_as_percent_of_their_mean_size": 27.3}, "RPBE against HSE06": {"on_each_member's_sign": {"agree": 2, "disagree": 0}, "on_each_pair's_order": {"agree": 1, "disagree": 0}, "mean_difference": 0.18, "mean_absolute_difference_as_percent_of_the_mean_size": 29.0, "mean_absolute_difference_in_changes_between_members_as_percent_of_their_mean_size": 2.3}}}]}